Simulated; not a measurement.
{"formula": "SrMgGe", "space_group": "Pnma", "property": "point defect", "of": {"defect": "V on Mg's site"}, "method": {"name": "HSE06 supercell at one k-point, with the atoms held where r²SCAN left them after a search in PBEsol, and corrected for its size", "program": "VASP 6.6.1, with our DFT code for the band gap and the permittivities, our DFT code for the step to the valence-band top, and pydefect 0.10.1 for the correction", "known_error": "Twelve levels of V to Ni in five semiconductors, none an oxide or halide, lay 0.2 eV too near the valence band on average and up to 0.75. Any check of this hybrid's levels against measurement, here or in the notes, used r²SCAN's step from the supercell's highest filled level to the valence-band top. None was repeated with the hybrid's own step, which is used here. That step is calculated in our DFT code, and is taken to be the same in VASP."}, "notes": ["Charges from +3 to −3 were calculated, in a supercell of 48 atoms whose images lie 11.6 Å apart. There, at one mean-value k-point, away from Γ, VASP relaxed 39 defect structures with PBEsol, and then, with r²SCAN, the best at each charge that the defect held. A relaxation stops, often at its first step in the second functional, once it is predicted to gain under 4 meV more in the first or 8 meV in the second, and that gain is counted. One that runs out of steps may have up to 50 meV left. The size correction (after Kumagai and Oba) uses a static permittivity of 23 to 31 by axis, from our DFT code's perturbation theory with r²SCAN. That functional gives this crystal a direct gap of only 0.32 eV, so the permittivity is a rough one, from a coarse k-mesh that avoids the points of high symmetry.", "Where V has a partly filled d or f shell, its levels are less sure, since its structures and spins come from semilocal functionals, and a hybrid too can misplace such a shell.", "Only the nearest neighbours are listed, so longer bonds may be left out.", "The remaining notes are on the crystal's structure and ground state.", "A real form can lie above another if it is made at high pressure or temperature. DFT can also misrank two forms, as r²SCAN puts rutile above anatase, and hcp Co above bcc."], "caution": "Some of these results are doubtful; see the notes after them.", "values": {"host_band_gap_eV": 0.39, "stable_charges": [0, -1], "transition_levels": [{"charges": "0/-1", "above_valence_band_eV": 0.37, "below_conduction_band_eV": 0.03}]}, "structure": {"cell": {"a": 7.842, "b": 4.605, "c": 8.567}, "sites": [["Sr", "4c", 0.0151, 0.25, 0.1834], ["Mg", "4c", 0.1413, 0.25, 0.5629], ["Ge", "4c", 0.2803, 0.25, 0.8914]], "relaxed_in": "r²SCAN", "starting_structure": "a calculated one from the Materials Project"}, "ground_state": {"method": "r²SCAN", "program": "our DFT code", "energy_above_hull_meV_per_atom": 11, "magnetic_order": "none"}, "notes_on_the_results": {"notes": ["VASP then ran HSE06 on five of the defect's structures and on the perfect cell, with the atoms held. Those are the states that were stable in r²SCAN or might become so, with any other spin that lay lowest in PBEsol but that neither of the two could hold, and the hybrid hasn't tested any other charge. The valence-band top is the perfect cell's highest level, moved by HSE06's own step from its k-point to the true top, and the gap of 0.4 eV is HSE06's by our DFT code. The step from the perfect cell's highest filled level to the valence-band top is 0.35 eV, by two HSE06 runs in our DFT code on r²SCAN's structures: the perfect supercell at its one k-point, and the crystal's own cell on a k-mesh. Having only one k-point shifts that level, usually downwards through the exact exchange, and counting the step from it cancels that error.", "As the Fermi level rises through the gap, the defect's charge goes from 0 to −1. (0/−1) lies 0.37 eV above the valence-band top and 0.03 eV below the conduction-band bottom. No positive state was found to be stable in the gap (though the crossing (+1/0) lies only 0.15 eV inside the valence band).", "Counting from the valence-band top, the study from r²SCAN's energies, in the same gap, has (+1/0) at 0.00 eV; (0/−1) at 0.38 eV.", "At a charge of 0, with three unpaired electrons and 90% of the atoms' spin on one V, it has 4 Ge at 2.69 to 3.07 Å, 2 Mg at 3.27 to 3.30 Å and 3 Sr at 3.36 to 3.39 Å, where Mg had 4 Ge at 2.80 to 3.02 Å, 2 Mg at 3.37 Å and 3 Sr at 3.40 Å. At a charge of −1, with four unpaired electrons and 89% of the atoms' spin on one V, it has 4 Ge at 2.69 to 3.08 Å, 2 Mg at 3.24 to 3.30 Å and 3 Sr at 3.33 to 3.39 Å, where Mg had 4 Ge at 2.80 to 3.02 Å, 2 Mg at 3.37 Å and 3 Sr at 3.40 Å.", "In HSE06 some of the charge is in a band at a charge of −3, so that state is left out.", "The level (0/−1) lies so near the conduction-band bottom that the charge −1 may not be stable.", "At least one of VASP's SCFs in the hybrid diverged. Our script discards such an SCF and tries again, with gentler mixing or else by direct minimisation (ALGO = All), which the inputs here may not show. A retry can fail too, or end in an electronic state that isn't the lowest.", "The remaining notes are on the crystal's structure and ground state.", "The crystal lies 11 meV per atom above another structure of this formula, one built by analogy with a form of BaMgGe, in space group P4/nmm.", "In r²SCAN, a gap as narrow as this crystal's is often half the real one, or less."]}, "run_times": {"this_property": ["Our DFT code, r²SCAN single point (12 atoms, 45 k-points): 9 s on 4 vCPUs (AMD EPYC).", "Our DFT code, HSE06 single point with band energies (12 atoms, 54 k-points, bands at 4 k-points): 85 s on 16 vCPUs (AMD EPYC).", "Our DFT code, r²SCAN single point with band energies (12 atoms, 72 k-points, bands at 4 k-points): 10 s on 4 vCPUs (AMD EPYC).", "Our DFT code, r²SCAN DFPT permittivity and Born charges with their ground state (12 atoms, 45 k-points): 1.7 min on 16 vCPUs (AMD EPYC).", "Our DFT code, r²SCAN DFPT Γ-point phonons with their ground state (12 atoms, 45 k-points): 11 min on 16 vCPUs (AMD EPYC).", "pydefect, finite-size charge corrections, 46 runs: 2 to 4 s each on 4 vCPUs, summing to 1.9 min.", "Our DFT code, HSE06 single point of the perfect supercell for the step to the valence-band top (48 atoms, 1 k-point): 7 s on 16 vCPUs (Intel Xeon).", "Our DFT code, HSE06 single point with band edges for the step to the valence-band top (12 atoms, 72 k-points): 10 s on 16 vCPUs (Intel Xeon).", "Its runs, timed or not, include those on the perfect crystal, and the semilocal search for the defect's structures."]}}